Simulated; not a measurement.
{"formula": "ZrCuGe", "space_group": "Pnma", "property": "plasma frequency and Fermi velocity", "method": {"name": "r²SCAN", "program": "The DFT code and BoltzTraP2 26.3.1", "known_error": "In our tests on 28 metals, its plasma frequencies missed the measured ones by 13% in the median and were mostly too high, most of all in the magnets Fe and FeSn, at 1.7 and 2.6 times the measured."}, "notes": ["BoltzTraP2 interpolated the bands from 1225 irreducible k-points. The sums over the Fermi surface are at 300 K, without spin–orbit coupling. The plasma frequency is Drude's, unscreened. All electrons are taken to have one mean free path λ, which isn't calculated. Correlations that make electrons heavier are left out."], "structure": {"cell": {"a": 6.56, "b": 4, "c": 7.367}, "sites": [["Zr", "4c", 0.0086, 0.25, 0.1973], ["Cu", "4c", 0.1734, 0.25, 0.5783], ["Ge", "4c", 0.2784, 0.25, 0.9013]], "relaxed_in": "r²SCAN", "starting_structure": "a calculated one from the Materials Project"}, "values": {"plasma_frequency_eV": 3.14, "rms_fermi_velocity_1e5_m_per_s": 3.89, "resistivity_times_mean_free_path_1e-16_ohm_m2": 20.1, "lowest_plasma_frequency_eV": 2.7, "highest_plasma_frequency_eV": 3.77, "resistivity_times_mean_free_path_along_best_axis_1e-16_ohm_m2": 14.2, "resistivity_times_mean_free_path_along_worst_axis_1e-16_ohm_m2": 25.6}, "ground_state": {"method": "r²SCAN", "program": "dft", "energy_above_hull_meV_per_atom": 5, "magnetic_order": "none"}, "notes_on_the_results": {"notes": ["The plasma frequency is 3.77 eV along a, 2.83 along c and 2.70 along b, with a root mean square of 3.14.", "The resistivity times λ is 14.2 × 10⁻¹⁶ Ω m² along a, 25.4 along b and 25.6 along c, with a harmonic mean of 20.1.", "The remaining notes are on the crystal's structure and ground state.", "The crystal lies 5 meV per atom above another structure of this formula, one built by analogy with a form of HfCuGe, in space group I4/mmm."]}, "run_times": {"this_property": ["r²SCAN single point with band energies, 8 runs (12 atoms, 224 k-points): from 11 s (bands at 196 k-points) to 30 s (bands at 470 k-points) on 16 vCPUs (AMD EPYC), summing to 2.4 min.", "BoltzTraP2, band interpolation and Boltzmann transport, 4 runs (12 atoms, 5 bands): from 2 s (196 irreducible k-points) to 8 s (1,225 irreducible k-points) on 4 vCPUs (AMD EPYC), summing to 16 s.", "Together these used 40 vCPU-minutes."]}}